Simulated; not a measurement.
{"material": "amorphous In₇₆Si₁₃Sn₆W₅ oxide", "nominal_atomic_percent": {"In": 28.46, "O": 62.55, "Si": 4.87, "Sn": 2.25, "W": 1.87}, "how_its_cells_were_made": "The learned potential PET-MAD-S 1.6 cooled 6 melts of about 100 atoms (starting temperature 3100 to 3700 K) at 68 to 81 K/ps, with its pressure corrected to DFT's, to 45% of their starting temperature, and then to 300 K in a few ps. VASP, in r²SCAN+rVV10 without spin, then relaxed each glass's atoms and volume at 0 K. Springs kept the hot anions from pairing. So fast a quench leaves more disorder than a real glass has, and the composition may really crystallise or unmix.", "cell": "Number 4 of 6. One cell's values scatter about the glass's.", "atoms_in_the_cell": {"In": 28, "O": 62, "Si": 4, "Sn": 3, "W": 2}, "structure": {"method": "A learned potential's quench, last relaxed in r²SCAN+rVV10 by our DFT code.", "cubic_cell_side_angstrom": 10.983, "positions_angstrom": {"In": [[8.08, 2.05, 6.44], [9.62, 9.86, 7.23], [5.18, 0.94, 8.55], [9.79, 8.15, 0.38], [1.67, 3.34, 6.74], [7.3, 3.34, 3.04], [4.96, 3.38, 6.09], [1.03, 10.9, 1.34], [2.78, 6.12, 4.87], [2.25, 7.69, 10.37], [4.42, 10.47, 0.39], [10.59, 0.74, 4.47], [7.77, 5.92, 1.04], [1.26, 8.81, 4.53], [7.91, 3.25, 10.14], [10.47, 3.17, 1.39], [0.04, 4.86, 9.53], [5.11, 8.77, 4.05], [2.13, 2.7, 10.6], [2.08, 2.96, 3.5], [9.93, 1.23, 9.43], [0.24, 6.86, 7.25], [4.67, 5.64, 2.11], [10.2, 4.52, 4.77], [1.84, 10.92, 8.93], [9.04, 8.23, 3.92], [4.97, 5.68, 9.93], [3.39, 8.27, 7.56]], "O": [[10.03, 3.23, 10.32], [0.81, 0.96, 10.47], [1.06, 4.44, 0.42], [0.63, 10.35, 3.29], [4.61, 7.2, 6.28], [3.98, 3.73, 10.62], [4.12, 7.46, 9.32], [7.08, 1.25, 2.43], [6.07, 2.18, 10.24], [1.29, 6.95, 3.57], [9.06, 0.34, 5.81], [8.64, 2.44, 8.32], [3.28, 1.27, 4.03], [8.46, 3.96, 1.41], [8.59, 3.18, 4.76], [7.13, 5.15, 9.78], [5.01, 4.97, 7.77], [10.03, 10.18, 0.8], [8.59, 10.11, 3.13], [1.36, 6.3, 8.93], [8.27, 10.56, 8.92], [2.9, 4.72, 2.88], [7.39, 10.16, 0.61], [2.52, 9.74, 0.38], [5.03, 10.1, 2.37], [3.16, 4.16, 5.48], [1.31, 3.21, 8.7], [3.94, 10.38, 7.33], [0.01, 0.25, 7.95], [6.83, 7.07, 7.68], [6.96, 7.81, 4.5], [1.47, 2.03, 1.71], [4.3, 6.93, 3.66], [9.82, 1.42, 2.54], [8.65, 1.37, 0.19], [6.11, 2.0, 7.09], [9.45, 6.22, 10.56], [0.6, 2.55, 5.0], [6.82, 5.45, 3.14], [5.24, 10.86, 4.98], [10.32, 8.74, 5.45], [1.76, 8.94, 8.68], [5.85, 6.54, 0.68], [1.91, 7.59, 6.19], [8.83, 6.15, 4.77], [9.73, 8.05, 8.16], [5.74, 3.76, 1.5], [3.25, 9.44, 4.78], [0.73, 5.14, 6.01], [3.39, 1.82, 6.7], [5.67, 2.69, 4.21], [5.74, 10.17, 9.69], [3.48, 0.98, 9.74], [1.57, 10.94, 5.78], [6.37, 5.36, 5.68], [3.12, 6.36, 0.79], [0.7, 7.49, 0.82], [9.67, 5.38, 7.89], [8.87, 7.39, 2.07], [4.45, 1.51, 1.29], [0.17, 4.47, 2.92], [7.81, 8.22, 10.1]], "Si": [[5.69, 6.2, 6.95], [7.22, 6.18, 4.52], [5.08, 2.78, 0.42], [7.33, 9.77, 9.98]], "Sn": [[8.38, 6.61, 8.83], [1.44, 5.88, 1.85], [5.19, 0.96, 3.23]], "W": [[8.53, 0.24, 1.68], [3.34, 0.19, 5.68]]}}, "density": {"method": "The volume that VASP's r²SCAN+rVV10 gave after the learned potential's quench.", "known_error": "It was 4% from the measured density (root mean square) in 45 oxide glasses and dense films.", "g_per_cm3": 6.32}, "thermal_conductivity": {"method": "Calculated by the harmonic theory of Allen and Feldman, in r²SCAN+rVV10 without spin, by our plane-wave PAW DFT code. That relaxed the cell's atoms again at its volume, to 0.003 eV/Å, and found its force constants by perturbation theory, at 500 eV and Γ. They were interpolated to 4×4×4 wavevectors, with the long-ranged forces of the Born charges. A mode's diffusivity sums its couplings to the others by the heat flux, and we gave that sum's delta function a Gaussian's standard deviation of 1 meV, which is four spacings of the lower half of the modes. The modes have Bose–Einstein statistics, and the structure is frozen at every temperature. Anharmonicity, the long free paths of sound waves, any electrons' heat and a film's interfaces are left out.", "known_error": "It usually reads low, and it failed its check on films. For about 55 bulk oxide glasses at room temperature, it gave a median 0.8 of the measured value, and 0.65 to 1.1 for eight in ten. About a quarter of those were measured as diffusivities, which we multiplied by our own heat capacities. For 19 oxide and nitride films the median was 0.8 too, but that range was 0.5 to 1.6, and it predicted the changes between one laboratory's films no better than assuming none. In–Zn and In–Ga–Zn oxides read 0.45 to 0.75, and no oxide of Hf or Zr could be checked. Other temperatures are nearly unchecked, and the cold values can be much lower still, as Si₃N₄'s was at 100 K.", "at_300_k_w_per_m_k": 0.702, "along_x_y_and_z_at_300_k_w_per_m_k": [0.682, 0.694, 0.731], "by_temperature_w_per_m_k": {"100 K": 0.411, "150 K": 0.53, "200 K": 0.609, "250 K": 0.664, "300 K": 0.702, "400 K": 0.749, "500 K": 0.775, "600 K": 0.79}}, "dielectric_response": {"method": "Perturbation theory in r²SCAN+rVV10 by our DFT code, on a shifted 2×2×2 mesh, with the ions' part from the harmonic modes at Γ. One soft mode can dominate that part in a cell.", "known_error": "These weren't themselves checked against measurements. In 356 oxide cells both constants were a median 2% above those of a method in VASP, whose static constant erred by about 25% against measured oxides. That one was 1.6 to 1.8 times too high for five of nine films with much La or Zr, and only 0.4 to 0.6 of the four highest measured constants, those of Nb₂O₅, SrTa₂O₆, LaLuO₃ and a bismuth borate.", "electronic_dielectric_constant": 4.13, "static_dielectric_constant": 16.7, "mean_born_charges_e": {"In": 3.28, "O": -2.11, "Si": 3.35, "Sn": 4.06, "W": 6.74}}, "run_times": ["r²SCAN+rVV10 relaxation, perturbation theory with a field and Allen–Feldman sums in our DFT code (99 atoms): 602 s on 16 vCPUs (AMD EPYC)."]}